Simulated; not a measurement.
{"formula": "CaAuGa", "space_group": "Pnma", "property": "surface energy and work function", "of": {"face": "(1 0 1)", "termination": "Ca2Au, with Ga at 0.21 Å beneath it as cut"}, "method": {"name": "r²SCAN on a slab", "program": "dft", "known_error": "In our r²SCAN tests, work functions were 0.2 eV too low on average and up to 0.7 (37 faces of 16 crystals), and five elements' mean surface energies within 21% of measurement; compounds' are untested."}, "notes": ["The surface stress is rough: in our test on one face of a metal, it went from 0.8 to 1.9 N/m with the mesh and the thickness.", "The cut breaks 12.5 Ca–Au (3.08 to 3.27 Å), 12.5 Ca–Ca (3.73 to 3.81 Å), 12.5 Ca–Ga (3.20 to 3.35 Å) and 4.2 Au–Ga (2.64 Å) bonds per nm², for the two new faces together.", "The slab is bare and stoichiometric. A learned potential (PET-OMat) chose its cut and starting positions, from which r²SCAN relaxed it. A reconstruction may have been missed, and no other thickness was tried.", "The values leave out spin–orbit coupling.", "The remaining notes are on the crystal's structure and ground state.", "A real form can lie above another if it is made at high pressure or temperature. DFT can also misrank two forms, as r²SCAN puts rutile above anatase, and hcp Co above bcc."], "caution": "The crystal's structure or ground state is in some doubt; see the notes after the results.", "values": {"surface_energy_J_per_m2": 0.74, "work_function_eV": 2.96, "tensile_surface_stress_averaged_over_directions_N_per_m": 0.6, "outer_atoms_move_out_from_slab_middle_A": {"Ca": 0.0, "Au": -0.3}}, "structure": {"cell": {"a": 7.298, "b": 4.548, "c": 7.666}, "sites": [["Ca", "4c", 0.0062, 0.25, 0.1994], ["Au", "4c", 0.2956, 0.25, 0.907], ["Ga", "4c", 0.1802, 0.25, 0.5802]], "relaxed_in": "r²SCAN", "starting_structure": "a measured one from the Crystallography Open Database", "slab": {"atoms": 24, "thickness_A": 10.6, "surface_cell": {"a": 4.55, "b": 10.58, "gamma": 90.0}}}, "ground_state": {"method": "r²SCAN", "program": "dft", "energy_above_hull_meV_per_atom": 7, "magnetic_order": "none"}, "notes_on_the_results": {"notes": ["The remaining notes are on the crystal's structure and ground state.", "The crystal lies 7 meV per atom above another structure of this formula, one built by analogy with a form of AcAuGa, in space group Imm2."]}, "run_times": {"this_property": ["The learned potential PET-OMat, first guess at the structure, which DFT may not use (12 atoms): 15 s on 4 vCPUs (Intel Xeon).", "The learned potential PET-OMat, screening and relaxations of candidate slabs, 3 runs (at most 112 atoms): from 40 s (1 face) to 3.6 min (14 faces) on 16 vCPUs, summing to 5.5 min.", "r²SCAN relaxation in a fixed cell, 2 runs (24 atoms, cell with vacuum, 4 steps): 2.0 min (32 k-points) and 2.2 min (40 k-points) on 4 vCPUs.", "r²SCAN relaxation in a fixed cell, 3 runs (cell with vacuum): from 31 s (24 atoms, 40 k-points, 4 steps) to 3.0 min (48 atoms, 24 k-points, 5 steps) on 16 vCPUs (AMD EPYC), summing to 4.4 min.", "r²SCAN single point, 2 runs: 1.7 min (24 atoms, 72 k-points, cell with vacuum) and 2.2 min (12 atoms, 936 k-points) on 4 vCPUs (Intel Xeon).", "r²SCAN single point, 6 runs: from 15 s (12 atoms, 864 k-points) to 3.4 min (48 atoms, 48 k-points, cell with vacuum) on 16 vCPUs (AMD EPYC), summing to 7.0 min.", "r²SCAN single point (24 atoms, 96 k-points, cell with vacuum): 5 s on one H100 GPU.", "Together these used 5.1 vCPU-hours and 5 s of an H100.", "These runs were for 5 cuts of its faces together."]}}